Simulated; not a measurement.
{"series": "recombinative desorption, as the cover of the other sites changes (reaction: H* + H* → H₂(g); crystal: Si; face: (001)-2×1; a guest atom: with one P atom in the nearest like top site that isn't bonded to the site; at the two atoms of one dimer (Si–H and Si–H))", "what_changes": "the cover of the other sites", "about": "These values are gathered from the members' own records, and the series may have further members that aren't given here. A pair of members is compared in the methods that have both. The methods disagree on it if two put it in opposite orders, each by more than any stated margin, and it's otherwise too close to tell if one is within that margin. Signs are counted likewise. A percentage is null where the mean size is within the margin. Agreement between methods doesn't show that they're right.", "quantities": [{"quantity": "the barrier from the lowest earlier minimum on the surface to the saddle, in eV", "methods_and_checks": ["Plane-wave PAW DFT on slabs in the DFT code, with no zero-point terms. A learned potential proposed the structures, r²SCAN+rVV10 converged them, and any other method is a single point on those. This sort of step missed our check against measurements. Against 6 measured barriers to the desorption of H₂ from Si, Ge and diamond, and of HCl and HBr from Ge, with zero-point terms added and the lowest of our mechanisms for each, r²SCAN+rVV10 was off by 0.33 eV on average (15% of their mean size), and too high in 4. On the same structures the error was 0.34 eV (15%) in HSE06-D3(BJ), 0.43 eV (19%) in rev-vdW-DF2, 0.49 eV (21%) in RPBE. Of 8 differences over 0.3 eV between those cases, r²SCAN+rVV10 had the right sign in 8, and was off by 0.63 eV (39%) on average. Most of the references rest on desorption peaks with an assumed prefactor, and are uncertain by about 15%. The largest misses, on diamond, are each for one mechanism. RPBE has no dispersion term, so can put a state that dispersion binds, as it does a large adsorbed molecule, far too high. The methods' agreement is therefore also counted without it."], "members": [{"member": "H", "r²SCAN+rVV10": 2.68, "HSE06-D3(BJ)": 2.64, "rev-vdW-DF2": 2.51, "RPBE": 2.53}, {"member": "none", "r²SCAN+rVV10": 2.57, "HSE06-D3(BJ)": 2.53, "rev-vdW-DF2": 2.41, "RPBE": 2.43}], "agreement": {"margin": 0.03, "all methods but RPBE": {"on_each_member's_sign": {"agree": 2, "disagree": 0}, "on_each_pair's_order": {"agree": 1, "disagree": 0}}, "all methods": {"on_each_member's_sign": {"agree": 2, "disagree": 0}, "on_each_pair's_order": {"agree": 1, "disagree": 0}}, "HSE06-D3(BJ) against r²SCAN+rVV10": {"on_each_member's_sign": {"agree": 2, "disagree": 0}, "on_each_pair's_order": {"agree": 1, "disagree": 0}, "mean_difference": -0.04, "mean_absolute_difference_as_percent_of_the_mean_size": 1.5, "mean_absolute_difference_in_changes_between_members_as_percent_of_their_mean_size": 0.0}, "rev-vdW-DF2 against r²SCAN+rVV10": {"on_each_member's_sign": {"agree": 2, "disagree": 0}, "on_each_pair's_order": {"agree": 1, "disagree": 0}, "mean_difference": -0.165, "mean_absolute_difference_as_percent_of_the_mean_size": 6.3, "mean_absolute_difference_in_changes_between_members_as_percent_of_their_mean_size": 9.1}, "RPBE against r²SCAN+rVV10": {"on_each_member's_sign": {"agree": 2, "disagree": 0}, "on_each_pair's_order": {"agree": 1, "disagree": 0}, "mean_difference": -0.145, "mean_absolute_difference_as_percent_of_the_mean_size": 5.5, "mean_absolute_difference_in_changes_between_members_as_percent_of_their_mean_size": 9.1}}}, {"quantity": "the largest rise on the whole way from the reactants to the products, any desorption included, in eV", "methods_and_checks": ["Plane-wave PAW DFT on slabs in the DFT code, with no zero-point terms. A learned potential proposed the structures, r²SCAN+rVV10 converged them, and any other method is a single point on those. This sort of step missed our check against measurements. Against 6 measured barriers to the desorption of H₂ from Si, Ge and diamond, and of HCl and HBr from Ge, with zero-point terms added and the lowest of our mechanisms for each, r²SCAN+rVV10 was off by 0.33 eV on average (15% of their mean size), and too high in 4. On the same structures the error was 0.34 eV (15%) in HSE06-D3(BJ), 0.43 eV (19%) in rev-vdW-DF2, 0.49 eV (21%) in RPBE. Of 8 differences over 0.3 eV between those cases, r²SCAN+rVV10 had the right sign in 8, and was off by 0.63 eV (39%) on average. Most of the references rest on desorption peaks with an assumed prefactor, and are uncertain by about 15%. The largest misses, on diamond, are each for one mechanism. RPBE has no dispersion term, so can put a state that dispersion binds, as it does a large adsorbed molecule, far too high. The methods' agreement is therefore also counted without it."], "members": [{"member": "H", "r²SCAN+rVV10": 2.68, "HSE06-D3(BJ)": 2.64, "rev-vdW-DF2": 2.51, "RPBE": 2.53}, {"member": "none", "r²SCAN+rVV10": 2.57, "HSE06-D3(BJ)": 2.53, "rev-vdW-DF2": 2.41, "RPBE": 2.43}], "agreement": {"margin": 0.03, "all methods but RPBE": {"on_each_member's_sign": {"agree": 2, "disagree": 0}, "on_each_pair's_order": {"agree": 1, "disagree": 0}}, "all methods": {"on_each_member's_sign": {"agree": 2, "disagree": 0}, "on_each_pair's_order": {"agree": 1, "disagree": 0}}, "HSE06-D3(BJ) against r²SCAN+rVV10": {"on_each_member's_sign": {"agree": 2, "disagree": 0}, "on_each_pair's_order": {"agree": 1, "disagree": 0}, "mean_difference": -0.04, "mean_absolute_difference_as_percent_of_the_mean_size": 1.5, "mean_absolute_difference_in_changes_between_members_as_percent_of_their_mean_size": 0.0}, "rev-vdW-DF2 against r²SCAN+rVV10": {"on_each_member's_sign": {"agree": 2, "disagree": 0}, "on_each_pair's_order": {"agree": 1, "disagree": 0}, "mean_difference": -0.165, "mean_absolute_difference_as_percent_of_the_mean_size": 6.3, "mean_absolute_difference_in_changes_between_members_as_percent_of_their_mean_size": 9.1}, "RPBE against r²SCAN+rVV10": {"on_each_member's_sign": {"agree": 2, "disagree": 0}, "on_each_pair's_order": {"agree": 1, "disagree": 0}, "mean_difference": -0.145, "mean_absolute_difference_as_percent_of_the_mean_size": 5.5, "mean_absolute_difference_in_changes_between_members_as_percent_of_their_mean_size": 9.1}}}, {"quantity": "the reaction energy, in eV", "methods_and_checks": ["Plane-wave PAW DFT on slabs in the DFT code, with no zero-point terms. A learned potential proposed the structures, r²SCAN+rVV10 converged them, and any other method is a single point on those. This sort of step missed our check against measurements. Against 6 measured barriers to the desorption of H₂ from Si, Ge and diamond, and of HCl and HBr from Ge, with zero-point terms added and the lowest of our mechanisms for each, r²SCAN+rVV10 was off by 0.33 eV on average (15% of their mean size), and too high in 4. On the same structures the error was 0.34 eV (15%) in HSE06-D3(BJ), 0.43 eV (19%) in rev-vdW-DF2, 0.49 eV (21%) in RPBE. Of 8 differences over 0.3 eV between those cases, r²SCAN+rVV10 had the right sign in 8, and was off by 0.63 eV (39%) on average. Most of the references rest on desorption peaks with an assumed prefactor, and are uncertain by about 15%. The largest misses, on diamond, are each for one mechanism. RPBE has no dispersion term, so can put a state that dispersion binds, as it does a large adsorbed molecule, far too high. The methods' agreement is therefore also counted without it."], "members": [{"member": "H", "r²SCAN+rVV10": 2.2, "HSE06-D3(BJ)": 2.18, "rev-vdW-DF2": 1.95, "RPBE": 1.84}, {"member": "none", "r²SCAN+rVV10": 2.13, "HSE06-D3(BJ)": 2.1, "rev-vdW-DF2": 1.87, "RPBE": 1.74}], "agreement": {"margin": 0.03, "all methods but RPBE": {"on_each_member's_sign": {"agree": 2, "disagree": 0}, "on_each_pair's_order": {"agree": 1, "disagree": 0}}, "all methods": {"on_each_member's_sign": {"agree": 2, "disagree": 0}, "on_each_pair's_order": {"agree": 1, "disagree": 0}}, "HSE06-D3(BJ) against r²SCAN+rVV10": {"on_each_member's_sign": {"agree": 2, "disagree": 0}, "on_each_pair's_order": {"agree": 1, "disagree": 0}, "mean_difference": -0.025, "mean_absolute_difference_as_percent_of_the_mean_size": 1.2, "mean_absolute_difference_in_changes_between_members_as_percent_of_their_mean_size": 14.3}, "rev-vdW-DF2 against r²SCAN+rVV10": {"on_each_member's_sign": {"agree": 2, "disagree": 0}, "on_each_pair's_order": {"agree": 1, "disagree": 0}, "mean_difference": -0.255, "mean_absolute_difference_as_percent_of_the_mean_size": 11.8, "mean_absolute_difference_in_changes_between_members_as_percent_of_their_mean_size": 14.3}, "RPBE against r²SCAN+rVV10": {"on_each_member's_sign": {"agree": 2, "disagree": 0}, "on_each_pair's_order": {"agree": 1, "disagree": 0}, "mean_difference": -0.375, "mean_absolute_difference_as_percent_of_the_mean_size": 17.3, "mean_absolute_difference_in_changes_between_members_as_percent_of_their_mean_size": 42.9}}}]}